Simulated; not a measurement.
{"formula": "LaPtSn", "space_group": "P-62m", "property": "phonon-limited electrical resistivity", "method": {"name": "Harmonic phonons and their coupling to the electrons by linear response in PBEsol, with spin–orbit coupling, and then the Boltzmann equation, whose result our own script scales to the converged plasma energy", "program": "dft", "known_error": "In our tests on 16 heavy metals it gave 0.6 to 1.3 times the measured resistivities, and typically 0.85 times."}, "notes": ["The mesh of phonons stands for a supercell 13 Å wide. The electrons' smearing of 0.4 eV, with which the phonons were calculated, can hide a weak charge-density wave. For the sums over the Fermi surface, the phonons and their coupling were interpolated onto a much denser mesh.", "The resistivity that is given without an axis is the inverse of the conductivity's mean over directions, the mean free path is a mean too, and the plasma energy a root mean square.", "In our tests on 19 superconductors, which were without spin–orbit coupling, λ in PBEsol missed the value inferred from experiment by a factor of 1.4 on average.", "It's in PBEsol since we don't run r²SCAN's linear response with spin–orbit coupling."], "caution": "Some of these results are doubtful; see the notes after them.", "values": {"resistivity_300K_microohm_cm": 53, "resistivity_by_axis_300K_microohm_cm": {"a": 77, "c": 33}, "resistivity_rise_300K_percent_per_K": 0.34, "resistivity_77K_microohm_cm": 11, "resistivity_of_8nm_wire_along_best_of_three_axes_300K_microohm_cm": 43, "current_weighted_mean_free_path_300K_nm": 10, "drude_lifetime_300K_fs": 22, "electronic_thermal_conductivity_by_wiedemann_franz_300K_W_per_m_K": 14, "plasma_energy_eV": 2.0, "plasma_energy_by_axis_eV": {"a": 1.6, "c": 2.8}, "root_mean_square_fermi_speed_1e6_m_per_s": 0.37, "states_of_both_spins_at_fermi_level_per_eV_per_atom": 0.27, "electron_phonon_coupling_lambda": 0.17, "transport_electron_phonon_coupling": 0.19, "phonon_energy_below_which_half_of_the_transport_coupling_lies_meV": 9.8, "phonon_energy_below_which_half_of_the_resistivity_at_77K_lies_meV": 9.5}, "structure": {"cell": {"a": 7.691, "c": 4.203}, "sites": [["La", "3f", 0.4144, 0, 0], ["Pt", "1a", 0, 0, 0], ["Pt", "2d", "1/3", "2/3", 0.5], ["Sn", "3g", 0.7522, 0, 0.5]], "relaxed_in": "r²SCAN", "starting_structure": "a calculated one from the Materials Project"}, "ground_state": {"method": "r²SCAN", "program": "dft", "energy_above_hull_meV_per_atom": 0, "magnetic_order": "none"}, "notes_on_the_results": {"notes": ["The values aren't for the structure given, but for the one to which it relaxes again in PBEsol without spin–orbit coupling, where its volume is 3.3% smaller.", "In μΩ cm, the resistivity is 1207 times the transport coupling, λ_tr, over the square of the plasma energy in eV, times 0.98 for how fully 300 K excites the phonons, and times 0.97 for the rest: the current favours the states that scatter least, and the bands change within kT of the Fermi level. The rise with temperature and the value at 77 K are by Ziman's formula, which at 77 K lay 10 to 80% above the full Boltzmann equation in our tests.", "The wire is a square one along c, the best of three directions at right angles, whose walls scatter every electron diffusely. Wires in other directions may differ: in our two tests on cubic metals, they gave up to 7% more in NiAl, and about twice as much in ReO₃.", "The mean free path isn't scaled to the converged plasma energy, and its convergence with the mesh for the Fermi surface wasn't checked. With an eighth of the points on the mesh for the Fermi surface, the resistivity comes out within 1%, and the wire's differs by 1%. The full mesh's density of states is within 3% of the converged one. The phonons' own mesh wasn't refined. At q = (0, 0, 0.5) and q = (0.5, 0, 0.5) in the reciprocal axes of the cell that is given, where a distortion would double the primitive cell, the phonons are merely interpolated, so an instability there could be missed."]}, "run_times": {"this_property": ["PBEsol single point, 2 runs (9 atoms): 8 s (54 k-points) and 28 s (588 k-points) on 4 vCPUs (AMD EPYC).", "PBEsol relaxation (9 atoms, 225 k-points, 6 steps): 30 s on 4 vCPUs (AMD EPYC).", "PBEsol+SOC DFPT electron–phonon coupling with its ground state, Boltzmann resistivity and Eliashberg equations (9 atoms, 324 k-points, 12-point q-mesh, 6,144-point fine k- and q-mesh): 41 min on 60 vCPUs (Intel Xeon).", "Together these used 41 vCPU-hours."]}}